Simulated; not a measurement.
{"formula": "C16H16ClMnN2O3", "space_group": "P2_1", "property": "electric field gradients and quadrupole couplings", "method": {"name": "r²SCAN+rVV10", "program": "dft", "known_error": "In our tests on 74 crystals, none a known magnet or with a U, 83 quadrupole couplings lay typically 10% from the measured ones, but small ones can be far off, and in four salts with nearly degenerate d orbitals Fe's Mössbauer splittings were mostly 1.6 to 3 times too large."}, "notes": ["The gradients are for atoms at rest. Vzz is the tensor's principal value of largest size. A coupling is the size of eQVzz/h, for the isotope's tabulated quadrupole moment Q (Stone, IAEA, INDC(NDS)-0833, 2021). A site's number counts its element's sites in the structure's order.", "The gradients are those of the magnetic state, whose order, uneven filling of the orbitals or slight distortion can give a site a gradient or an asymmetry that the structure's symmetry forbids. Where it makes a site's atoms differ, the largest is given. An NQR line leaves out the hyperfine field of that order, which would split it.", "Our tests had no ²H, and no ¹⁴N in a molecule. Where water or a CH₃, NH₃ or NH₄ group turns, a measured coupling is an average, and can be far smaller.", "The remaining notes are on the crystal's structure and ground state.", "Without a U, the gap in r²SCAN+rVV10 of a compound with moments on an open d shell can be several times too narrow.", "r²SCAN+rVV10 can choose the wrong magnetic order, or give one to a crystal that really has none."], "caution": "Some of these results are doubtful; see the notes after them.", "structure": {"cell": {"a": 10.218, "b": 6.585, "c": 11.558, "beta": 104.72}, "sites": [["N", "2a", 0.1078, -0.0031, 0.283], ["N", "2a", 0.3076, 0.0458, 0.474], ["H", "2a", 0.0037, 0.8572, 0.1293], ["H", "2a", 0.0554, 0.5572, 0.5263], ["H", "2a", 0.0566, 0.0371, 0.5855], ["H", "2a", 0.1235, 0.7509, 0.397], ["H", "2a", 0.1393, 0.5079, 0.0367], ["H", "2a", 0.1561, 0.1449, 0.8128], ["H", "2a", 0.1758, 0.6959, 0.2657], ["H", "2a", 0.2391, 0.7066, 0.667], ["H", "2a", 0.289, 0.7866, 0.132], ["H", "2a", 0.2939, 0.1086, 0.0218], ["H", "2a", 0.3616, 0.6749, 0.8794], ["H", "2a", 0.3703, 0.7426, 0.4567], ["H", "2a", 0.3789, 0.9135, 0.3386], ["H", "2a", 0.4415, 0.9368, 0.625], ["H", "2a", 0.4848, 0.3567, 0.9553], ["H", "2a", 0.4893, 0.0747, 0.8132], ["Mn", "2a", 0.1679, 0.2359, 0.3853], ["C", "2a", 0.021, -0.002, 0.1806], ["C", "2a", 0.0572, 0.6704, 0.8722], ["C", "2a", 0.0618, 0.8529, 0.8073], ["C", "2a", 0.1406, 0.6497, 0.9888], ["C", "2a", 0.1499, 0.008, 0.8634], ["C", "2a", 0.1768, 0.811, 0.3338], ["C", "2a", 0.2248, 0.8053, 0.0425], ["C", "2a", 0.2286, 0.9855, 0.9793], ["C", "2a", 0.2936, 0.5682, 0.7001], ["C", "2a", 0.2907, 0.4087, 0.6187], ["C", "2a", 0.32, 0.8684, 0.4013], ["C", "2a", 0.3626, 0.5493, 0.819], ["C", "2a", 0.3637, 0.2277, 0.6615], ["C", "2a", 0.3726, 0.0595, 0.5849], ["C", "2a", 0.4317, 0.3704, 0.8618], ["C", "2a", 0.433, 0.2131, 0.7832], ["O", "2a", 0.0081, 0.3789, 0.3044], ["O", "2a", 0.0355, 0.1075, 0.5088], ["O", "2a", 0.222, 0.4354, 0.5071], ["Cl", "2a", 0.3105, 0.3463, 0.2529]], "relaxed_in": "r²SCAN+rVV10", "starting_structure": "a measured one from the Crystallography Open Database"}, "values": {"sites": {"N1": {"Vzz_1e21_V_per_m2": -3.91, "asymmetry": 0.58, "isotope": "14N", "quadrupole_coupling_size_MHz": 1.93, "highest_NQR_line_MHz": 1.73}, "N2": {"Vzz_1e21_V_per_m2": -3.98, "asymmetry": 0.6, "isotope": "14N", "quadrupole_coupling_size_MHz": 1.97, "highest_NQR_line_MHz": 1.77}, "H1": {"Vzz_1e21_V_per_m2": 2.65, "asymmetry": 0.07, "isotope": "2H", "quadrupole_coupling_size_MHz": 0.183, "highest_NQR_line_MHz": 0.141}, "H2": {"Vzz_1e21_V_per_m2": 3.93, "asymmetry": 0.12, "isotope": "2H", "quadrupole_coupling_size_MHz": 0.272, "highest_NQR_line_MHz": 0.212}, "H3": {"Vzz_1e21_V_per_m2": 3.79, "asymmetry": 0.13, "isotope": "2H", "quadrupole_coupling_size_MHz": 0.262, "highest_NQR_line_MHz": 0.204}, "H4": {"Vzz_1e21_V_per_m2": 2.66, "asymmetry": 0.04, "isotope": "2H", "quadrupole_coupling_size_MHz": 0.184, "highest_NQR_line_MHz": 0.14}, "H5": {"Vzz_1e21_V_per_m2": 2.76, "asymmetry": 0.06, "isotope": "2H", "quadrupole_coupling_size_MHz": 0.191, "highest_NQR_line_MHz": 0.146}, "H6": {"Vzz_1e21_V_per_m2": 2.87, "asymmetry": 0.07, "isotope": "2H", "quadrupole_coupling_size_MHz": 0.199, "highest_NQR_line_MHz": 0.152}, "H7": {"Vzz_1e21_V_per_m2": 2.64, "asymmetry": 0.05, "isotope": "2H", "quadrupole_coupling_size_MHz": 0.183, "highest_NQR_line_MHz": 0.139}, "H8": {"Vzz_1e21_V_per_m2": 2.88, "asymmetry": 0.07, "isotope": "2H", "quadrupole_coupling_size_MHz": 0.199, "highest_NQR_line_MHz": 0.153}, "H9": {"Vzz_1e21_V_per_m2": 2.92, "asymmetry": 0.05, "isotope": "2H", "quadrupole_coupling_size_MHz": 0.202, "highest_NQR_line_MHz": 0.154}, "H10": {"Vzz_1e21_V_per_m2": 2.82, "asymmetry": 0.05, "isotope": "2H", "quadrupole_coupling_size_MHz": 0.195, "highest_NQR_line_MHz": 0.148}, "H11": {"Vzz_1e21_V_per_m2": 2.86, "asymmetry": 0.05, "isotope": "2H", "quadrupole_coupling_size_MHz": 0.198, "highest_NQR_line_MHz": 0.151}, "H12": {"Vzz_1e21_V_per_m2": 2.69, "asymmetry": 0.06, "isotope": "2H", "quadrupole_coupling_size_MHz": 0.186, "highest_NQR_line_MHz": 0.142}, "H13": {"Vzz_1e21_V_per_m2": 2.64, "asymmetry": 0.05, "isotope": "2H", "quadrupole_coupling_size_MHz": 0.182, "highest_NQR_line_MHz": 0.139}, "H14": {"Vzz_1e21_V_per_m2": 2.5, "asymmetry": 0.08, "isotope": "2H", "quadrupole_coupling_size_MHz": 0.173, "highest_NQR_line_MHz": 0.133}, "H15": {"Vzz_1e21_V_per_m2": 2.93, "asymmetry": 0.08, "isotope": "2H", "quadrupole_coupling_size_MHz": 0.203, "highest_NQR_line_MHz": 0.156}, "H16": {"Vzz_1e21_V_per_m2": 2.77, "asymmetry": 0.07, "isotope": "2H", "quadrupole_coupling_size_MHz": 0.192, "highest_NQR_line_MHz": 0.147}, "Mn": {"Vzz_1e21_V_per_m2": 2.11, "asymmetry": 0.63, "isotope": "55Mn", "quadrupole_coupling_size_MHz": 16.9, "highest_NQR_line_MHz": 4.74}, "C1": {"Vzz_1e21_V_per_m2": 3.88, "asymmetry": 0.34}, "C2": {"Vzz_1e21_V_per_m2": 1.36, "asymmetry": 0.8}, "C3": {"Vzz_1e21_V_per_m2": -3.23, "asymmetry": 0.54}, "C4": {"Vzz_1e21_V_per_m2": 3.41, "asymmetry": 0.24}, "C5": {"Vzz_1e21_V_per_m2": 2.0, "asymmetry": 0.4}, "C6": {"Vzz_1e21_V_per_m2": 3.14, "asymmetry": 0.44}, "C7": {"Vzz_1e21_V_per_m2": 2.4, "asymmetry": 0.09}, "C8": {"Vzz_1e21_V_per_m2": 3.72, "asymmetry": 0.01}, "C9": {"Vzz_1e21_V_per_m2": 1.86, "asymmetry": 0.47}, "C10": {"Vzz_1e21_V_per_m2": -3.22, "asymmetry": 0.58}, "C11": {"Vzz_1e21_V_per_m2": 3.06, "asymmetry": 0.33}, "C12": {"Vzz_1e21_V_per_m2": 3.71, "asymmetry": 0.06}, "C13": {"Vzz_1e21_V_per_m2": 1.24, "asymmetry": 0.86}, "C14": {"Vzz_1e21_V_per_m2": 4.09, "asymmetry": 0.37}, "C15": {"Vzz_1e21_V_per_m2": 2.2, "asymmetry": 0.17}, "C16": {"Vzz_1e21_V_per_m2": 3.41, "asymmetry": 0.24}, "O1": {"Vzz_1e21_V_per_m2": 12.7, "asymmetry": 0.41, "isotope": "17O", "quadrupole_coupling_size_MHz": 7.88, "highest_NQR_line_MHz": 2.29}, "O2": {"Vzz_1e21_V_per_m2": -15.0, "asymmetry": 0.7, "isotope": "17O", "quadrupole_coupling_size_MHz": 9.29, "highest_NQR_line_MHz": 2.59}, "O3": {"Vzz_1e21_V_per_m2": 12.8, "asymmetry": 0.27, "isotope": "17O", "quadrupole_coupling_size_MHz": 7.89, "highest_NQR_line_MHz": 2.34}, "Cl": {"Vzz_1e21_V_per_m2": 5.97, "asymmetry": 0.18, "Vzz_axis": "towards a neighbouring Mn", "isotope": "35Cl", "quadrupole_coupling_size_MHz": 11.8, "highest_NQR_line_MHz": 5.93}}}, "ground_state": {"method": "r²SCAN+rVV10", "program": "dft", "energy_above_hull_meV_per_atom": 183, "magnetic_order": "antiferromagnetic"}, "notes_on_the_results": {"notes": ["By Löwdin's projections, Cl's p orbital along the axis of Vzz holds 1.83 electrons, and the two across it 1.93 each on average. These counts move charge from anions to cations, so they compare only between sites with like neighbours, and to about 0.03 electron. In our tests an imbalance of under 0.2 electron followed the gradient poorly.", "Where the asymmetry is near 1, Vzz's sign and axis say little."]}, "run_times": {"this_property": ["r²SCAN+rVV10 single point with electric field gradients (78 atoms, 54 k-points, spin-polarised): 6.3 min on 16 vCPUs (Intel Xeon).", "r²SCAN+rVV10 single point (78 atoms, 54 k-points, spin-polarised): 4.3 min on 16 vCPUs (AMD EPYC).", "Together these used 2.8 vCPU-hours."]}}